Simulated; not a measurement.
{"formula": "Sr2PtIrO6", "space_group": "C2/m", "property": "Bader charges", "method": {"name": "r²SCAN, with Bader's analysis of the density", "program": "our DFT code", "known_error": "In our tests on over 100 crystals, our DFT code's and VASP's mean charges of an element differed by 0.01 e in the median, and by about 0.3 e at most, in perchlorates, where our DFT code's match a calculation with all the electrons."}, "notes": ["A Bader charge is not an oxidation state: in a salt it's usually smaller, and in an alloy it also counts how the atoms share the space.", "Our own script averages the atoms' charges, and gives any maximum of the density on a bond between two like atoms of a non-metal or metalloid to those atoms.", "The values leave out spin–orbit coupling.", "The remaining notes are on the crystal's structure and ground state.", "The ground state's two gaps alone don't show whether spin–orbit coupling has inverted the bands.", "With spin–orbit coupling a gap in r²SCAN is usually too narrow, unless the bands are inverted, so it needn't be nearer the real one than the gap without.", "The magnetic orders were compared without spin–orbit coupling, which is strong on Ir, and can change which is lowest.", "r²SCAN can choose the wrong magnetic order, or give one to a crystal that really has none."], "caution": "The crystal's structure or ground state is in some doubt; see the notes after the results.", "values": {"mean_charges_e": {"Sr": 1.62, "Pt": 0.95, "Ir": 2.17, "O": -1.06}, "mean_basin_volumes_Å3": {"Sr": 15.9, "Pt": 18.4, "Ir": 11.1, "O": 12.4}}, "structure": {"cell": {"a": 10.709, "b": 5.384, "c": 4.956, "beta": 108.01}, "sites": [["Sr", "4i", 0.2282, 0, 0.713], ["Pt", "2a", 0, 0, 0], ["Ir", "2d", 0, 0.5, 0.5], ["O", "4i", 0.3302, 0, 0.2305], ["O", "8j", 0.0747, 0.2473, 0.3046]], "relaxed_in": "r²SCAN", "starting_structure": "a calculated one from the Alexandria database"}, "ground_state": {"method": "r²SCAN", "program": "our DFT code", "energy_above_hull_meV_per_atom": 35, "magnetic_order": "antiferromagnetic"}, "notes_on_the_results": {"notes": ["The remaining notes are on the crystal's structure and ground state.", "Without a U, the gap in r²SCAN of a compound with moments on an open d shell can be several times too narrow."]}, "run_times": {"this_property": ["Our DFT code, r²SCAN single point with Bader charges (20 atoms, 320 k-points, spin-polarised): 36 s on 16 vCPUs (AMD EPYC)."]}}